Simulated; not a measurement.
{"formula": "CsAg2PS4", "space_group": "I222", "property": "Bader charges", "method": {"name": "r²SCAN+rVV10, with Bader's analysis of the density", "program": "our DFT code", "known_error": "In our tests on over 100 crystals, our DFT code's and VASP's mean charges of an element differed by 0.01 e in the median, and by about 0.3 e at most, in perchlorates, where our DFT code's match a calculation with all the electrons."}, "notes": ["A Bader charge is not an oxidation state: in a salt it's usually smaller, and in an alloy it also counts how the atoms share the space.", "Our own script averages the atoms' charges, and gives any maximum of the density on a bond between two like atoms of a non-metal or metalloid to those atoms.", "The remaining notes are on the crystal's structure and ground state.", "r²SCAN+rVV10 puts Cu's and Ag's filled d levels too high, so such a compound's gap is typically 0.6 to 1.1 eV too narrow, and can close."], "structure": {"cell": {"a": 6.439, "b": 7.382, "c": 8.464}, "sites": [["Cs", "2a", 0, 0, 0], ["Ag", "4j", 0, 0.5, 0.1801], ["P", "2c", 0, 0, 0.5], ["S", "8k", 0.179, 0.1682, 0.3617]], "relaxed_in": "r²SCAN+rVV10", "starting_structure": "a calculated one from the Alexandria database"}, "values": {"mean_charges_e": {"Cs": 0.8, "Ag": 0.41, "P": 1.5, "S": -0.78}, "mean_basin_volumes_Å3": {"Cs": 33.5, "Ag": 23.2, "P": 10.6, "S": 27.6}}, "ground_state": {"method": "r²SCAN+rVV10", "program": "our DFT code", "energy_above_hull_meV_per_atom": 14, "magnetic_order": "none"}, "run_times": {"this_property": ["Our DFT code, r²SCAN+rVV10 single point with Bader charges (8 atoms, 192 k-points): 37 s on 4 vCPUs (Intel Xeon)."]}}